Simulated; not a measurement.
{"formula": "RbFeCl4", "space_group": "Pnma", "property": "altermagnetism and spin splitting", "method": {"name": "r²SCAN+U+rVV10 (U = 2.5 eV on Fe)", "program": "dft", "known_error": "Its classing of a given order agreed with a second analysis for all 137 antiferromagnets in our tests, so it is as sure as the calculated order and structure."}, "notes": ["These values belong to the calculated collinear order, which may well not be the real one, and another order would have others.", "In the calculated order, spins are opposed in all of the Fe–Fe pairs at 5.18 Å and in none at 5.60 Å. The real crystal's pattern can be another.", "The remaining notes are on the crystal's structure and ground state.", "In our tests on five chlorides and bromides, the gap in r²SCAN with a U was up to 1.5 eV too narrow.", "r²SCAN+U+rVV10 can choose the wrong magnetic order, or give one to a crystal that really has none."], "structure": {"cell": {"a": 10.958, "b": 7.025, "c": 9.267}, "sites": [["Rb", "4c", 0.1848, 0.25, 0.1882], ["Fe", "4c", 0.0682, 0.25, 0.6886], ["Cl", "4c", 0.2364, 0.25, 0.5585], ["Cl", "4c", 0.4005, 0.25, 0.9421], ["Cl", "8d", 0.0739, -0.0021, 0.8303]], "relaxed_in": "r²SCAN+U+rVV10 (U = 2.5 eV on Fe)", "starting_structure": "a measured one from the Crystallography Open Database"}, "values": {"is_altermagnet": false, "largest_spin_moment_within_a_sphere_μB": 3.9, "best_other_order_less_best_altermagnet_meV_per_magnetic_atom": -1.2}, "ground_state": {"method": "r²SCAN+U+rVV10", "program": "dft", "energy_above_hull_meV_per_atom": 0, "magnetic_order": "antiferromagnetic"}, "notes_on_the_results": {"notes": ["It isn't an altermagnet, since an inversion takes one spin's atoms to the other's, which makes the two spins' bands the same at every k-point. Of the orders that were searched, the best altermagnet lies 1.2 meV per Fe higher. That compares the best order of each sort on the structure and k-points of the search's rougher runs, and so leaves out what each gains by relaxing.", "The remaining notes are on the crystal's structure and ground state.", "An atom of Fe has a shortest bond of 2.20 Å, against 2.04 in the starting structure."]}}